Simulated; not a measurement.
{"formula": "TeSe2", "space_group": "P2_1/c", "property": "orbital make-up of the electronic states", "method": {"name": "r²SCAN+rVV10, with Löwdin's projections of the states", "program": "our DFT code", "known_error": "In our tests on 61 crystals, our DFT code and VASP agreed within 0.05 eV on a centre and 1 point on a share nine times in ten, but another choice of orbitals often changes a share by 10 to 60% of itself, and typically moves a centre by 0.1 eV, or by 0.3 for an early metal's d and 0.7 for a metal's p."}, "notes": ["Our DFT code projects the states on free atoms' orbitals, made orthogonal by Löwdin's method, and our own script averages over energy, so counts and shares are approximate.", "A shell's centre is the mean energy of the middle 80% of its filled states, over all its element's atoms, and its marks are the means around their 10% and 90% points. Its count includes its share of the bonds, so a formally empty shell has one too.", "Energies are from the valence-band top, and states are counted down to −17 eV. A shell may have gaps between its marks, so its centre is a mean and needn't be a level. Weight in a distant band can pull a mark far out, and the centre too.", "The shares of the highest filled and the lowest empty state are means over any states that are degenerate with them. Those within 0.3 eV can differ, since a flatter band nearby can outweigh that state.", "The rest of the states lies in shells that aren't named, such as most elements' outer s, or in no orbital, as between the atoms.", "These states are calculated without spin–orbit coupling, which would split Se 4p and Te 5p.", "The remaining notes are on the crystal's structure and ground state.", "Without spin–orbit coupling, a narrow gap in r²SCAN+rVV10 of a compound of Sb, Te, Hg or Tl can be too wide as well as too narrow."], "structure": {"cell": {"a": 8.548, "b": 6.467, "c": 6.736, "beta": 104.9}, "sites": [["Te", "4e", 0.2478, 0.0043, 0.0337], ["Se", "4e", 0.1313, 0.5395, 0.8578], ["Se", "4e", 0.3453, 0.1164, 0.6096]], "relaxed_in": "r²SCAN+rVV10", "starting_structure": "a calculated one from the Open Quantum Materials Database"}, "values": {"filled_shells": {"Te 5s": {"electrons_per_atom": 1.9, "centre_eV": -11.03, "lower_mark_eV": -13.9, "upper_mark_eV": -6.0}, "Te 5p": {"electrons_per_atom": 3.8, "centre_eV": -2.95, "lower_mark_eV": -7.0, "upper_mark_eV": -0.6}, "Se 4p": {"electrons_per_atom": 4.2, "centre_eV": -3.44, "lower_mark_eV": -7.1, "upper_mark_eV": -1.0}}, "shares_within_0.3_eV_of_the_valence_band_top_percent": {"Se 4p": 59, "Te 5p": 37, "Te 5s": 2, "the rest": 2}, "shares_within_0.3_eV_of_the_conduction_band_bottom_percent": {"Se 4p": 47, "Te 5p": 42, "Te 5s": 1, "the rest": 11}, "shares_of_the_highest_filled_state_percent": {"Se 4p": 69, "Te 5p": 27, "Te 5s": 2, "the rest": 2}, "shares_of_the_lowest_empty_state_percent": {"Te 5p": 60, "Se 4p": 32, "Te 5s": 1, "the rest": 6}}, "ground_state": {"method": "r²SCAN+rVV10", "program": "our DFT code", "energy_above_hull_meV_per_atom": 53, "magnetic_order": "none"}, "notes_on_the_results": {"notes": ["The remaining notes are on the crystal's structure and ground state.", "The crystal lies 53 meV per atom above another structure of this formula, one from the Materials Project in space group C2."]}, "run_times": {"this_property": ["Our DFT code, r²SCAN+rVV10 single point with density of states (12 atoms, 100 k-points, 567-point k-mesh for the density of states): 48 s on 16 vCPUs (Intel Xeon)."]}}